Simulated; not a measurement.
{"material": "amorphous Al₀.₆Si₀.₄O₁.₇ on Si", "family": "amorphous oxides melted in DFT on cubic channels", "design": {"channel": "Si", "host": "Al", "guest": "Si", "share": 0.4, "nitrogen": 0}, "what": "one periodic stack of amorphous Al₀.₆Si₀.₄O₁.₇ and Si(001), with two interfaces", "formula": "Al30O101Si108", "method": "A stack is periodic, with two abrupt interfaces on Si(001), and has no native oxide, interlayer, hydrogen or fixed charge. The insulator has just enough extra anions to take the electrons of the faces' cut bonds. The insulator was first melted and quenched between the faces by the learned potential PET-MAD. It was melted again by Langevin dynamics in r²SCAN (420 eV, Γ point, steps of 3 fs, every mass set to 25 u), for 3.6 ps at 4500 K, and cooled over 8.1 ps. The channel was held as the potential had left it, and its outer three planes were freed below 1100 K. Then r²SCAN relaxed it for up to about eight steps at one k-point, with the channel's inner planes held, and lined up the two sides by the potentials at their atoms. The insulator's edges are medians over 6 cells of the glass alone, which PET-MAD quenched and r²SCAN relaxed. They are from PBE0 with 1/ε∞ of exact exchange, in one snapshot of PET-MAD's zero-point and 300 K vibrations. The channel's edges are HSE06's at r²SCAN's lattice, with the valence edge raised as spin–orbit coupling raises r²SCAN's. The code is our DFT code, but for the channel's lattice and spin–orbit shift and the glass's ε∞, which are VASP's.", "check_against_measurements": {"summary": "This method failed its check, on eight pairs whose measured values were already known, all by internal photoemission in one group. The insulator's conduction edge over the channel's valence edge was 0.46 eV off about its mean miss (root mean square), where 0.35 was asked. The same stacks gave about 0.6 without the DFT melt, and one value for every pair would give 0.22. The edge lay 0.4 eV too low on silicon, on average, with ZrO₂'s 0.9 eV too low, and 0.4 eV too high on Ge and GaAs. Barriers for holes weren't scored. The channel's gap, which the barrier for electrons subtracts, is unchecked, as are the density, the permittivity and the bonds.", "properties": {}}, "caveats": ["The channel's faces keep much of the shape that the potential gave them. In trials, about three quarters of silicon's bonds to the insulator outlasted the DFT melt, and a third of Ge's and GaAs's. A silica-rich glass may melt only in part, as half or more of a silica layer's bonds outlasted it too.", "A stack has a gap if r²SCAN gives it over 0.3 eV at its one k-point. The others are averaged in, and the mean is unsound if they are the majority.", "By our own rule, a cell is partly crystallised if its cations' strongest Bragg peak is over half a perfect crystal's. Glassy ones have 0.15 to 0.4 of it, and some lie between.", "The hybrid's gaps of these glasses can miss those of real films by about 2 eV either way. Silica's is 9.9 eV against a measured 8.9 (Afanas'ev and Stesmans, 2000)."], "against_photoemission": "This very pair wasn't compared. In the check's Al₂O₃ on Si, the insulator's conduction edge over the channel's valence edge is 0.46 eV below the median of 4 series of measurements (whose values span 0.6 eV), and the barrier for holes is 1.09 eV above the median of 6 series of measurements (whose values span 1.0 eV). This design may miss by another amount.", "this_stack": {"electron_barrier_ev": 1.835, "hole_barrier_ev": 5.19, "r2scan_gap_at_one_k_point_ev": 0.435}, "mean_of_all_stacks": {"electron_barrier_ev": 2.005, "hole_barrier_ev": 5.02, "percent_with_a_gap": 100.0}, "partly_crystallised": false, "strongest_bragg_peak_of_the_cations": 0.164, "mean_atom_of_the_channel_faces": {"bonds_to_insulator_anions": 2.125, "bonds_to_insulator_cations": 0.0, "bonds_along_the_face": 0.0, "share_with_under_four_bonds": 0.062}, "largest_force_left_ev_angstrom": 0.091, "without_the_dft_melt": {"electron_barrier_ev": null, "hole_barrier_ev": null, "why_null": "On silicon, melts by this potential put the conduction edges of Al₂O₃, AlN and ZrO₂ 0.9 to 1.7 eV below those from internal photoemission, so such melts' barriers are left null where the cations are mostly Al or mostly Zr."}, "share_of_face_bonds_that_outlasted_the_dft_melt": 0.84, "share_of_insulator_bonds_that_outlasted_it": 0.21, "oxygen_oxygen_bonds": 0, "structure_from_learned_potential": {"lattice_angstrom": [[10.88, 0.0, 0.0], [0.0, 10.88, 0.0], [0.0, 0.0, 32.527]], "sites_fractional": [["Si", 0.9574, 0.9563, 0.417], ["Si", 0.2491, 0.2639, 0.4233], ["Si", 0.9675, 0.4711, 0.419], ["Si", 0.2809, 0.7727, 0.4209], ["Si", 0.4711, 0.9956, 0.4259], ["Si", 0.7547, 0.2689, 0.4186], ["Si", 0.5594, 0.5516, 0.4222], ["Si", 0.7522, 0.7578, 0.4064], ["Si", 0.1222, 0.3764, 0.3783], ["Si", 0.3661, 0.1296, 0.3802], ["Si", 0.1229, 0.8681, 0.3792], ["Si", 0.389, 0.6294, 0.3803], ["Si", 0.6257, 0.3864, 0.3771], ["Si", 0.8664, 0.1201, 0.3786], ["Si", 0.6135, 0.8913, 0.3767], ["Si", 0.8788, 0.6194, 0.3731], ["Si", 0.9986, 0.2465, 0.3365], ["Si", 0.2468, 1.0, 0.3367], ["Si", 0.005, 0.7476, 0.334], ["Si", 0.2534, 0.5033, 0.3377], ["Si", 0.4973, 0.2522, 0.3373], ["Si", 0.7463, 0.0029, 0.3341], ["Si", 0.5003, 0.7544, 0.3348], ["Si", 0.75, 0.4988, 0.3326], ["Si", 0.125, 0.125, 0.2927], ["Si", 0.375, 0.375, 0.2927], ["Si", 0.125, 0.625, 0.2927], ["Si", 0.375, 0.875, 0.2927], ["Si", 0.625, 0.125, 0.2927], ["Si", 0.875, 0.375, 0.2927], ["Si", 0.625, 0.625, 0.2927], ["Si", 0.875, 0.875, 0.2927], ["Si", 0.0, 0.0, 0.2509], ["Si", 0.25, 0.25, 0.2509], ["Si", 0.0, 0.5, 0.2509], ["Si", 0.25, 0.75, 0.2509], ["Si", 0.5, 0.0, 0.2509], ["Si", 0.75, 0.25, 0.2509], ["Si", 0.5, 0.5, 0.2509], ["Si", 0.75, 0.75, 0.2509], ["Si", 0.125, 0.375, 0.209], ["Si", 0.375, 0.125, 0.209], ["Si", 0.125, 0.875, 0.209], ["Si", 0.375, 0.625, 0.209], ["Si", 0.625, 0.375, 0.209], ["Si", 0.875, 0.125, 0.209], ["Si", 0.625, 0.875, 0.209], ["Si", 0.875, 0.625, 0.209], ["Si", 0.0, 0.25, 0.1672], ["Si", 0.25, 0.0, 0.1672], ["Si", 0.0, 0.75, 0.1672], ["Si", 0.25, 0.5, 0.1672], ["Si", 0.5, 0.25, 0.1672], ["Si", 0.75, 0.0, 0.1672], ["Si", 0.5, 0.75, 0.1672], ["Si", 0.75, 0.5, 0.1672], ["Si", 0.125, 0.125, 0.1254], ["Si", 0.375, 0.375, 0.1254], ["Si", 0.125, 0.625, 0.1254], ["Si", 0.375, 0.875, 0.1254], ["Si", 0.625, 0.125, 0.1254], ["Si", 0.875, 0.375, 0.1254], ["Si", 0.625, 0.625, 0.1254], ["Si", 0.875, 0.875, 0.1254], ["Si", 0.9985, 0.0007, 0.082], ["Si", 0.2526, 0.2512, 0.0859], ["Si", 0.9939, 0.5019, 0.0829], ["Si", 0.2527, 0.7504, 0.0842], ["Si", 0.503, 0.9946, 0.0843], ["Si", 0.7529, 0.2545, 0.0815], ["Si", 0.5047, 0.4945, 0.0826], ["Si", 0.7515, 0.7504, 0.0815], ["Si", 0.1264, 0.3745, 0.0458], ["Si", 0.3806, 0.127, 0.0461], ["Si", 0.1309, 0.8755, 0.0418], ["Si", 0.3784, 0.6228, 0.0438], ["Si", 0.632, 0.379, 0.0363], ["Si", 0.88, 0.1332, 0.0388], ["Si", 0.6257, 0.876, 0.0392], ["Si", 0.8737, 0.6256, 0.0368], ["Si", 0.0339, 0.2411, 0.9988], ["Si", 0.2365, 0.0302, 0.0045], ["Si", 0.0368, 0.7232, 0.001], ["Si", 0.2359, 0.5113, 0.0051], ["Si", 0.5263, 0.2182, 0.0025], ["Si", 0.7393, 0.02, 0.9991], ["Si", 0.5072, 0.7328, 0.9996], ["Si", 0.7236, 0.5348, 0.9903], ["O", 0.4452, 0.1815, 0.6015], ["O", 0.6294, 0.1188, 0.9871], ["O", 0.5729, 0.1945, 0.6878], ["Al", 0.5845, 0.0338, 0.6896], ["Al", 0.7338, 0.8866, 0.7546], ["O", 0.4803, 0.2223, 0.7718], ["Si", 0.0716, 0.8023, 0.9129], ["O", 0.0653, 0.2431, 0.8706], ["O", 0.8272, 0.3651, 0.5329], ["O", 0.0422, 0.2547, 0.6623], ["Al", 0.2174, 0.1769, 0.8669], ["Si", 0.758, 0.7155, 0.6735], ["Al", 0.864, 0.1487, 0.7858], ["O", 0.2844, 0.7349, 0.6361], ["O", 0.253, 0.8734, 0.7135], ["O", 0.8687, 0.6157, 0.6746], ["Al", 0.8322, 0.9843, 0.9083], ["O", 0.4369, 0.4731, 0.7519], ["O", 0.8681, 0.2691, 0.8238], ["O", 0.7401, 0.8172, 0.8023], ["O", 0.292, 0.2754, 0.8295], ["O", 0.1063, 0.0436, 0.5326], ["O", 0.0229, 0.4587, 0.711], ["O", 0.3399, 0.9496, 0.5921], ["Si", 0.3588, 0.339, 0.9354], ["O", 0.846, 0.1514, 0.6048], ["O", 0.5897, 0.6337, 0.7927], ["O", 0.9887, 0.908, 0.8891], ["O", 0.5324, 0.5089, 0.4688], ["O", 0.8678, 0.3625, 0.431], ["O", 0.5259, 0.0102, 0.8298], ["O", 0.7508, 0.6245, 0.8572], ["O", 0.7465, 0.0275, 0.6791], ["O", 0.2441, 0.7029, 0.4646], ["O", 0.2332, 0.6323, 0.742], ["O", 0.5896, 0.9751, 0.742], ["Al", 0.9564, 0.4359, 0.5095], ["O", 0.3104, 0.0747, 0.7603], ["Al", 0.2183, 0.0358, 0.5704], ["O", 0.3127, 0.9912, 0.9638], ["O", 0.1713, 0.0993, 0.6986], ["O", 0.4429, 0.9343, 0.8998], ["O", 0.8381, 0.0142, 0.7529], ["O", 0.1035, 0.6615, 0.672], ["O", 0.3096, 0.7459, 0.544], ["O", 0.3735, 0.8833, 0.4358], ["O", 0.8724, 0.0837, 0.5246], ["Al", 0.5522, 0.0729, 0.7834], ["Si", 0.3902, 0.2511, 0.563], ["O", 0.0558, 0.7432, 0.5966], ["Al", 0.5875, 0.1731, 0.4963], ["O", 0.2182, 0.8256, 0.9173], ["O", 0.6901, 0.176, 0.7845], ["O", 0.1561, 0.0866, 0.6159], ["O", 0.812, 0.9638, 0.9608], ["Si", 0.4962, 0.52, 0.7948], ["Al", 0.1041, 0.6902, 0.7802], ["O", 0.1807, 0.4651, 0.8806], ["Al", 0.9989, 0.6986, 0.5482], ["O", 0.4707, 0.2941, 0.5218], ["O", 0.0933, 0.3481, 0.5294], ["O", 0.3169, 0.5122, 0.516], ["Al", 0.8289, 0.9897, 0.6344], ["Al", 0.3818, 0.7892, 0.589], ["O", 0.5083, 0.0576, 0.4698], ["O", 0.638, 0.6464, 0.6548], ["Al", 0.2916, 0.4778, 0.7304], ["Al", 0.3149, 0.2301, 0.7765], ["O", 0.5858, 0.4038, 0.8105], ["O", 0.4535, 0.2579, 0.961], ["O", 0.1359, 0.614, 0.989], ["Si", 0.6657, 0.7127, 0.8272], ["Si", 0.9886, 0.5986, 0.7031], ["Al", 0.8644, 0.1026, 0.7074], ["Al", 0.145, 0.1937, 0.5114], ["O", 0.6927, 0.9494, 0.8866], ["O", 0.4241, 0.7774, 0.9605], ["O", 0.5608, 0.962, 0.639], ["O", 0.0831, 0.5644, 0.8137], ["O", 0.9569, 0.2042, 0.7412], ["Al", 0.2405, 0.726, 0.6971], ["O", 0.9586, 0.4691, 0.8844], ["O", 0.8512, 0.8512, 0.4293], ["Si", 0.8187, 0.4622, 0.5707], ["Al", 0.4261, 0.0432, 0.6275], ["O", 0.1019, 0.8258, 0.8066], ["O", 0.9651, 0.0303, 0.6655], ["O", 0.4649, 0.5294, 0.6135], ["Si", 0.3506, 0.88, 0.9333], ["Si", 0.0908, 0.1113, 0.6578], ["O", 0.7534, 0.9644, 0.5844], ["O", 0.6663, 0.3653, 0.7347], ["Al", 0.0719, 0.9478, 0.8377], ["O", 0.8925, 0.4147, 0.6105], ["O", 0.3497, 0.3517, 0.4453], ["Si", 0.1505, 0.6699, 0.6235], ["O", 0.0559, 0.68, 0.8857], ["Al", 0.4199, 0.4166, 0.4868], ["O", 0.6624, 0.6603, 0.4315], ["Al", 0.8135, 0.5352, 0.8941], ["Si", 0.6109, 0.3027, 0.7758], ["Si", 0.257, 0.6544, 0.5103], ["O", 0.9089, 0.564, 0.5474], ["O", 0.9915, 0.6866, 0.7417], ["O", 0.1896, 0.5363, 0.6038], ["O", 0.6824, 0.2363, 0.4603], ["O", 0.0128, 0.0026, 0.4593], ["Si", 0.6648, 0.307, 0.6886], ["O", 0.3817, 0.5373, 0.8254], ["Si", 0.5593, 0.9209, 0.8679], ["Al", 0.3263, 0.4233, 0.8558], ["O", 0.6374, 0.4064, 0.6536], ["Al", 0.6453, 0.8599, 0.6069], ["O", 0.1696, 0.2027, 0.4602], ["O", 0.6477, 0.1456, 0.5449], ["O", 0.2944, 0.4715, 0.6776], ["O", 0.6118, 0.6343, 0.9844], ["Al", 0.328, 0.4655, 0.627], ["O", 0.0019, 0.7816, 0.9563], ["O", 0.1976, 0.0289, 0.8554], ["O", 0.7821, 0.8207, 0.6374], ["O", 0.2428, 0.2572, 0.9157], ["O", 0.8075, 0.2566, 0.6809], ["O", 0.8679, 0.1368, 0.8976], ["O", 0.7362, 0.7801, 0.7159], ["O", 0.3071, 0.3647, 0.5817], ["O", 0.5602, 0.7761, 0.8554], ["Al", 0.0651, 0.3082, 0.7196], ["O", 0.6894, 0.5205, 0.5847], ["O", 0.1257, 0.6053, 0.5298], ["O", 0.003, 0.5105, 0.4655], ["O", 0.016, 0.3211, 0.9571], ["Al", 0.8946, 0.2797, 0.6358], ["O", 0.5363, 0.7729, 0.5851], ["O", 0.424, 0.3996, 0.8968], ["Al", 0.1943, 0.4608, 0.5524], ["Si", 0.9331, 0.1838, 0.8571], ["O", 0.9548, 0.8227, 0.5226], ["O", 0.2896, 0.4383, 0.9649], ["Si", 0.0695, 0.5527, 0.8617], ["O", 0.1311, 0.1282, 0.9897], ["O", 0.7705, 0.5079, 0.9437], ["Al", 0.9752, 0.9711, 0.5092], ["Si", 0.6061, 0.5277, 0.6264], ["O", 0.2165, 0.3292, 0.7451], ["O", 0.2838, 0.1646, 0.5425], ["Si", 0.2868, 0.0164, 0.7156], ["Al", 0.0872, 0.3511, 0.9108], ["O", 0.3965, 0.0408, 0.6819], ["Si", 0.7775, 0.0985, 0.5607], ["O", 0.9599, 0.0654, 0.8247]]}, "structure_after_r2scan_melt": {"lattice_angstrom": [[10.88, 0.0, 0.0], [0.0, 10.88, 0.0], [0.0, 0.0, 32.527]], "sites_fractional": [["Si", 0.9489, 0.9621, 0.419], ["Si", 0.2239, 0.2808, 0.4261], ["Si", 0.9665, 0.4818, 0.4186], ["Si", 0.2804, 0.7808, 0.4195], ["Si", 0.4857, 0.9923, 0.4204], ["Si", 0.7567, 0.2739, 0.422], ["Si", 0.5476, 0.5552, 0.4227], ["Si", 0.749, 0.7584, 0.4071], ["Si", 0.1142, 0.3863, 0.3772], ["Si", 0.3738, 0.1124, 0.3743], ["Si", 0.1188, 0.8764, 0.38], ["Si", 0.3815, 0.6299, 0.3801], ["Si", 0.624, 0.3882, 0.3804], ["Si", 0.8601, 0.1235, 0.3804], ["Si", 0.6202, 0.8898, 0.3739], ["Si", 0.8754, 0.6243, 0.3736], ["Si", 0.9955, 0.2437, 0.3369], ["Si", 0.2471, 0.9913, 0.3336], ["Si", 0.0034, 0.7489, 0.3342], ["Si", 0.2523, 0.5035, 0.3361], ["Si", 0.4967, 0.2554, 0.3374], ["Si", 0.75, 0.0056, 0.3331], ["Si", 0.4985, 0.7537, 0.3342], ["Si", 0.7507, 0.4981, 0.3338], ["Si", 0.125, 0.125, 0.2927], ["Si", 0.375, 0.375, 0.2927], ["Si", 0.125, 0.625, 0.2927], ["Si", 0.375, 0.875, 0.2927], ["Si", 0.625, 0.125, 0.2927], ["Si", 0.875, 0.375, 0.2927], ["Si", 0.625, 0.625, 0.2927], ["Si", 0.875, 0.875, 0.2927], ["Si", 0.0, 0.0, 0.2509], ["Si", 0.25, 0.25, 0.2509], ["Si", 0.0, 0.5, 0.2509], ["Si", 0.25, 0.75, 0.2509], ["Si", 0.5, 0.0, 0.2509], ["Si", 0.75, 0.25, 0.2509], ["Si", 0.5, 0.5, 0.2509], ["Si", 0.75, 0.75, 0.2509], ["Si", 0.125, 0.375, 0.209], ["Si", 0.375, 0.125, 0.209], ["Si", 0.125, 0.875, 0.209], ["Si", 0.375, 0.625, 0.209], ["Si", 0.625, 0.375, 0.209], ["Si", 0.875, 0.125, 0.209], ["Si", 0.625, 0.875, 0.209], ["Si", 0.875, 0.625, 0.209], ["Si", 0.0, 0.25, 0.1672], ["Si", 0.25, 0.0, 0.1672], ["Si", 0.0, 0.75, 0.1672], ["Si", 0.25, 0.5, 0.1672], ["Si", 0.5, 0.25, 0.1672], ["Si", 0.75, 0.0, 0.1672], ["Si", 0.5, 0.75, 0.1672], ["Si", 0.75, 0.5, 0.1672], ["Si", 0.125, 0.125, 0.1254], ["Si", 0.375, 0.375, 0.1254], ["Si", 0.125, 0.625, 0.1254], ["Si", 0.375, 0.875, 0.1254], ["Si", 0.625, 0.125, 0.1254], ["Si", 0.875, 0.375, 0.1254], ["Si", 0.625, 0.625, 0.1254], ["Si", 0.875, 0.875, 0.1254], ["Si", 0.9982, 0.9986, 0.0823], ["Si", 0.2531, 0.2462, 0.0839], ["Si", 0.9945, 0.5019, 0.0833], ["Si", 0.2599, 0.7464, 0.0834], ["Si", 0.5013, 0.995, 0.0808], ["Si", 0.7555, 0.2415, 0.0852], ["Si", 0.5023, 0.501, 0.0805], ["Si", 0.7499, 0.751, 0.084], ["Si", 0.1219, 0.3712, 0.0446], ["Si", 0.3685, 0.1179, 0.0389], ["Si", 0.1363, 0.8764, 0.0446], ["Si", 0.3821, 0.6202, 0.036], ["Si", 0.6332, 0.3691, 0.045], ["Si", 0.8809, 0.1345, 0.0385], ["Si", 0.6151, 0.8569, 0.0392], ["Si", 0.8919, 0.6468, 0.0413], ["Si", 0.0282, 0.2383, 0.9976], ["Si", 0.2207, 0.0168, 0.9991], ["Si", 0.0532, 0.731, 0.0011], ["Si", 0.236, 0.4983, 0.0039], ["Si", 0.5233, 0.2292, 0.0068], ["Si", 0.7444, 0.0547, 0.9881], ["Si", 0.5317, 0.7128, 0.9908], ["Si", 0.7727, 0.5513, 0.9941], ["O", 0.4934, 0.5134, 0.4685], ["O", 0.6152, 0.1351, 0.9848], ["O", 0.2701, 0.2426, 0.5543], ["Al", 0.5335, 0.8497, 0.7275], ["Al", 0.5911, 0.6343, 0.6905], ["O", 0.4904, 0.15, 0.7871], ["Si", 0.2264, 0.6163, 0.8979], ["O", 0.2157, 0.7643, 0.9005], ["O", 0.6471, 0.7274, 0.5584], ["O", 0.1754, 0.7647, 0.7121], ["Al", 0.061, 0.884, 0.694], ["Si", 0.9575, 0.7416, 0.8065], ["Al", 0.5163, 0.1547, 0.6525], ["O", 0.0637, 0.2056, 0.6018], ["O", 0.4226, 0.9613, 0.7436], ["O", 0.5814, 0.542, 0.7372], ["Al", 0.031, 0.5382, 0.8685], ["O", 0.476, 0.741, 0.8614], ["O", 0.0612, 0.6663, 0.7828], ["O", 0.3189, 0.7188, 0.795], ["O", 0.7337, 0.308, 0.9273], ["O", 0.4679, 0.3086, 0.5113], ["O", 0.006, 0.8712, 0.8235], ["O", 0.3945, 0.874, 0.4282], ["Si", 0.364, 0.405, 0.9233], ["O", 0.1927, 0.1943, 0.6626], ["O", 0.9281, 0.6492, 0.8465], ["O", 0.197, 0.5537, 0.8493], ["O", 0.0372, 0.3748, 0.537], ["O", 0.8713, 0.3696, 0.4304], ["O", 0.4094, 0.9364, 0.8227], ["O", 0.9264, 0.804, 0.709], ["O", 0.6524, 0.1297, 0.6305], ["O", 0.2381, 0.7492, 0.4665], ["O", 0.4473, 0.4977, 0.808], ["O", 0.9985, 0.9877, 0.6493], ["Al", 0.7137, 0.1481, 0.5834], ["O", 0.259, 0.3368, 0.7958], ["Al", 0.4323, 0.3329, 0.5683], ["O", 0.2448, 0.9394, 0.9565], ["O", 0.0758, 0.2389, 0.7548], ["O", 0.0763, 0.9689, 0.898], ["O", 0.6431, 0.346, 0.7697], ["O", 0.3094, 0.1988, 0.7295], ["O", 0.371, 0.8177, 0.5321], ["O", 0.2563, 0.1523, 0.404], ["O", 0.7881, 0.4631, 0.5191], ["Al", 0.3099, 0.4357, 0.8334], ["Si", 0.3893, 0.4105, 0.4818], ["O", 0.2657, 0.5761, 0.6572], ["Al", 0.5747, 0.1809, 0.4935], ["O", 0.0388, 0.8045, 0.9561], ["O", 0.572, 0.9308, 0.6808], ["O", 0.2487, 0.027, 0.5887], ["O", 0.7853, 0.0323, 0.9413], ["Si", 0.5854, 0.7554, 0.8962], ["Al", 0.2995, 0.7286, 0.6793], ["O", 0.1152, 0.4256, 0.705], ["Al", 0.0428, 0.1526, 0.6535], ["O", 0.4374, 0.6461, 0.5902], ["O", 0.2436, 0.988, 0.4909], ["O", 0.3057, 0.451, 0.5727], ["Al", 0.5442, 0.2416, 0.7491], ["Al", 0.3499, 0.9486, 0.62], ["O", 0.5172, 0.0647, 0.4622], ["O", 0.6801, 0.7598, 0.7184], ["Al", 0.8703, 0.3876, 0.9303], ["Al", 0.4542, 0.3797, 0.6676], ["O", 0.6115, 0.1324, 0.8935], ["O", 0.491, 0.3268, 0.9345], ["O", 0.1429, 0.6131, 0.9916], ["Si", 0.4347, 0.7921, 0.8167], ["Si", 0.002, 0.3305, 0.7217], ["Al", 0.8912, 0.9487, 0.6098], ["Al", 0.123, 0.0894, 0.4828], ["O", 0.2523, 0.093, 0.7938], ["O", 0.5213, 0.7522, 0.9417], ["O", 0.3804, 0.0594, 0.6615], ["O", 0.2946, 0.5584, 0.7376], ["O", 0.8885, 0.4019, 0.7435], ["Al", 0.4487, 0.6066, 0.7633], ["O", 0.8968, 0.4477, 0.8774], ["O", 0.8516, 0.8489, 0.4311], ["Si", 0.6157, 0.866, 0.6391], ["Al", 0.9563, 0.2249, 0.5606], ["O", 0.6469, 0.8906, 0.8914], ["O", 0.6106, 0.1438, 0.5437], ["O", 0.2768, 0.8214, 0.6382], ["Si", 0.1423, 0.8717, 0.9275], ["Si", 0.1754, 0.1425, 0.5718], ["O", 0.169, 0.0004, 0.7074], ["O", 0.551, 0.5051, 0.6546], ["Al", 0.1973, 0.6855, 0.7592], ["O", 0.0718, 0.125, 0.5346], ["O", 0.3561, 0.3471, 0.4377], ["Si", 0.0499, 0.7247, 0.56], ["O", 0.8243, 0.0314, 0.8634], ["Al", 0.5849, 0.5804, 0.6064], ["O", 0.6543, 0.6612, 0.4323], ["Al", 0.7872, 0.564, 0.8579], ["Si", 0.3917, 0.0367, 0.7861], ["Si", 0.25, 0.8471, 0.5045], ["O", 0.7467, 0.8941, 0.6195], ["O", 0.4446, 0.7198, 0.7053], ["O", 0.9387, 0.6373, 0.5386], ["O", 0.6993, 0.2334, 0.465], ["O", 0.0023, 0.0219, 0.4599], ["Si", 0.8202, 0.7179, 0.7325], ["O", 0.6861, 0.6505, 0.8862], ["Si", 0.6101, 0.279, 0.9034], ["Al", 0.5943, 0.4244, 0.8152], ["O", 0.4471, 0.2833, 0.6223], ["Al", 0.4943, 0.779, 0.5622], ["O", 0.156, 0.2417, 0.4689], ["O", 0.8026, 0.2989, 0.5756], ["O", 0.7256, 0.5204, 0.8105], ["O", 0.6352, 0.6058, 0.9885], ["Al", 0.2854, 0.5882, 0.6002], ["O", 0.8464, 0.5325, 0.9521], ["O", 0.3583, 0.5579, 0.9129], ["O", 0.6146, 0.7135, 0.6417], ["O", 0.3177, 0.3528, 0.88], ["O", 0.9535, 0.243, 0.6851], ["O", 0.5285, 0.757, 0.7786], ["O", 0.8315, 0.7647, 0.7815], ["O", 0.865, 0.0818, 0.5788], ["O", 0.0979, 0.5606, 0.9151], ["Al", 0.753, 0.4866, 0.7541], ["O", 0.7588, 0.5521, 0.5941], ["O", 0.1234, 0.8155, 0.5309], ["O", 0.0099, 0.5268, 0.4637], ["O", 0.9787, 0.3007, 0.9565], ["Al", 0.8022, 0.6956, 0.5684], ["O", 0.5032, 0.8964, 0.6037], ["O", 0.5949, 0.3553, 0.8618], ["Al", 0.208, 0.3824, 0.531], ["Si", 0.7133, 0.0235, 0.8969], ["O", 0.9374, 0.8015, 0.5857], ["O", 0.2838, 0.4071, 0.9658], ["Si", 0.2585, 0.4667, 0.6965], ["O", 0.1269, 0.1291, 0.9863], ["O", 0.7443, 0.4154, 0.0144], ["Al", 0.9447, 0.4916, 0.5104], ["Si", 0.7316, 0.4297, 0.5626], ["O", 0.1417, 0.6388, 0.5853], ["O", 0.5835, 0.4304, 0.5717], ["Si", 0.2157, 0.2216, 0.7704], ["Al", 0.9669, 0.9659, 0.8618], ["O", 0.5256, 0.2561, 0.696], ["Si", 0.2638, 0.1038, 0.6925], ["O", 0.7118, 0.9215, 0.0064]]}, "structure_after_r2scan": {"lattice_angstrom": [[10.88, 0.0, 0.0], [0.0, 10.88, 0.0], [0.0, 0.0, 32.527]], "sites_fractional": [["Si", 0.9466, 0.9583, 0.4199], ["Si", 0.2207, 0.2779, 0.4265], ["Si", 0.9658, 0.4817, 0.4188], ["Si", 0.2775, 0.7841, 0.4196], ["Si", 0.4839, 0.9942, 0.4191], ["Si", 0.7568, 0.2747, 0.4207], ["Si", 0.5386, 0.5547, 0.4231], ["Si", 0.7452, 0.7531, 0.4091], ["Si", 0.1147, 0.3871, 0.3773], ["Si", 0.3727, 0.1106, 0.3729], ["Si", 0.116, 0.8739, 0.3801], ["Si", 0.3791, 0.6333, 0.38], ["Si", 0.6197, 0.3883, 0.3803], ["Si", 0.8619, 0.1219, 0.3799], ["Si", 0.6203, 0.8868, 0.3746], ["Si", 0.872, 0.6218, 0.3738], ["Si", 0.9971, 0.2461, 0.337], ["Si", 0.2419, 0.9907, 0.333], ["Si", 0.0026, 0.7478, 0.3348], ["Si", 0.253, 0.504, 0.3367], ["Si", 0.4976, 0.2544, 0.3368], ["Si", 0.7492, 0.0037, 0.3334], ["Si", 0.4989, 0.7532, 0.3345], ["Si", 0.746, 0.4967, 0.3337], ["Si", 0.125, 0.125, 0.2927], ["Si", 0.375, 0.375, 0.2927], ["Si", 0.125, 0.625, 0.2927], ["Si", 0.375, 0.875, 0.2927], ["Si", 0.625, 0.125, 0.2927], ["Si", 0.875, 0.375, 0.2927], ["Si", 0.625, 0.625, 0.2927], ["Si", 0.875, 0.875, 0.2927], ["Si", 0.0, 0.0, 0.2509], ["Si", 0.25, 0.25, 0.2509], ["Si", 0.0, 0.5, 0.2509], ["Si", 0.25, 0.75, 0.2509], ["Si", 0.5, 0.0, 0.2509], ["Si", 0.75, 0.25, 0.2509], ["Si", 0.5, 0.5, 0.2509], ["Si", 0.75, 0.75, 0.2509], ["Si", 0.125, 0.375, 0.209], ["Si", 0.375, 0.125, 0.209], ["Si", 0.125, 0.875, 0.209], ["Si", 0.375, 0.625, 0.209], ["Si", 0.625, 0.375, 0.209], ["Si", 0.875, 0.125, 0.209], ["Si", 0.625, 0.875, 0.209], ["Si", 0.875, 0.625, 0.209], ["Si", 0.0, 0.25, 0.1672], ["Si", 0.25, 0.0, 0.1672], ["Si", 0.0, 0.75, 0.1672], ["Si", 0.25, 0.5, 0.1672], ["Si", 0.5, 0.25, 0.1672], ["Si", 0.75, 0.0, 0.1672], ["Si", 0.5, 0.75, 0.1672], ["Si", 0.75, 0.5, 0.1672], ["Si", 0.125, 0.125, 0.1254], ["Si", 0.375, 0.375, 0.1254], ["Si", 0.125, 0.625, 0.1254], ["Si", 0.375, 0.875, 0.1254], ["Si", 0.625, 0.125, 0.1254], ["Si", 0.875, 0.375, 0.1254], ["Si", 0.625, 0.625, 0.1254], ["Si", 0.875, 0.875, 0.1254], ["Si", 0.9955, 0.0004, 0.0824], ["Si", 0.2509, 0.2486, 0.0837], ["Si", 0.9981, 0.5016, 0.0831], ["Si", 0.2599, 0.7464, 0.0825], ["Si", 0.5026, 0.995, 0.081], ["Si", 0.7555, 0.2421, 0.0852], ["Si", 0.5029, 0.5021, 0.0823], ["Si", 0.752, 0.7504, 0.0839], ["Si", 0.1229, 0.3715, 0.0436], ["Si", 0.3658, 0.1177, 0.0398], ["Si", 0.1319, 0.8775, 0.0448], ["Si", 0.3837, 0.6211, 0.0365], ["Si", 0.6329, 0.3693, 0.0451], ["Si", 0.8811, 0.1357, 0.0379], ["Si", 0.6205, 0.8566, 0.0386], ["Si", 0.8906, 0.644, 0.0411], ["Si", 0.0263, 0.2406, 0.9967], ["Si", 0.2168, 0.0181, 0.9993], ["Si", 0.0529, 0.7293, 0.0008], ["Si", 0.239, 0.4988, 0.0035], ["Si", 0.5229, 0.2239, 0.0093], ["Si", 0.7473, 0.0534, 0.989], ["Si", 0.5336, 0.714, 0.9915], ["Si", 0.7715, 0.5459, 0.994], ["O", 0.4808, 0.5173, 0.4687], ["O", 0.6155, 0.1298, 0.987], ["O", 0.2723, 0.2455, 0.5564], ["Al", 0.5381, 0.8552, 0.7276], ["Al", 0.5916, 0.6388, 0.6911], ["O", 0.4986, 0.1536, 0.7857], ["Si", 0.2352, 0.6185, 0.8975], ["O", 0.2287, 0.7668, 0.9008], ["O", 0.6458, 0.7231, 0.56], ["O", 0.1789, 0.7706, 0.7141], ["Al", 0.0641, 0.8875, 0.6949], ["Si", 0.9622, 0.7528, 0.8063], ["Al", 0.5195, 0.1574, 0.6523], ["O", 0.0634, 0.2076, 0.6023], ["O", 0.4273, 0.963, 0.7448], ["O", 0.5834, 0.5465, 0.7366], ["Al", 0.0364, 0.5461, 0.8684], ["O", 0.4794, 0.7471, 0.8619], ["O", 0.0638, 0.6731, 0.7831], ["O", 0.323, 0.7256, 0.7958], ["O", 0.7386, 0.3153, 0.9251], ["O", 0.466, 0.3104, 0.5122], ["O", 0.0076, 0.8851, 0.8212], ["O", 0.3908, 0.8793, 0.4287], ["Si", 0.3694, 0.4089, 0.923], ["O", 0.1957, 0.1984, 0.6611], ["O", 0.9348, 0.6643, 0.8478], ["O", 0.2042, 0.5574, 0.849], ["O", 0.0367, 0.3795, 0.5384], ["O", 0.8707, 0.3698, 0.4305], ["O", 0.4202, 0.9458, 0.8239], ["O", 0.9289, 0.8076, 0.7078], ["O", 0.6528, 0.1281, 0.6287], ["O", 0.2356, 0.7518, 0.4671], ["O", 0.4528, 0.5022, 0.8081], ["O", 0.9993, 0.991, 0.6503], ["Al", 0.716, 0.149, 0.5816], ["O", 0.2618, 0.3433, 0.7946], ["Al", 0.4332, 0.3373, 0.5698], ["O", 0.2475, 0.9393, 0.9574], ["O", 0.0797, 0.2401, 0.7563], ["O", 0.0779, 0.9631, 0.8991], ["O", 0.6539, 0.3508, 0.7705], ["O", 0.3102, 0.2008, 0.729], ["O", 0.3721, 0.8216, 0.532], ["O", 0.2591, 0.1519, 0.4039], ["O", 0.789, 0.4659, 0.5198], ["Al", 0.316, 0.4362, 0.833], ["Si", 0.3822, 0.4105, 0.4833], ["O", 0.2673, 0.5815, 0.6589], ["Al", 0.5738, 0.182, 0.493], ["O", 0.0435, 0.7986, 0.9557], ["O", 0.5766, 0.9372, 0.6802], ["O", 0.2438, 0.027, 0.5901], ["O", 0.7883, 0.0389, 0.9417], ["Si", 0.587, 0.7624, 0.8973], ["Al", 0.3011, 0.7321, 0.6809], ["O", 0.1249, 0.4275, 0.7072], ["Al", 0.0439, 0.1558, 0.6545], ["O", 0.4376, 0.6504, 0.5919], ["O", 0.2398, 0.9901, 0.4919], ["O", 0.3075, 0.4542, 0.5755], ["Al", 0.5555, 0.2475, 0.749], ["Al", 0.3489, 0.9514, 0.6208], ["O", 0.5156, 0.0667, 0.4608], ["O", 0.6823, 0.7659, 0.7179], ["Al", 0.8751, 0.3931, 0.9286], ["Al", 0.4592, 0.3853, 0.6682], ["O", 0.6132, 0.137, 0.8938], ["O", 0.4972, 0.3325, 0.9342], ["O", 0.1477, 0.6148, 0.9919], ["Si", 0.4388, 0.8005, 0.8177], ["Si", 0.0098, 0.3348, 0.7234], ["Al", 0.8945, 0.9517, 0.6099], ["Al", 0.1172, 0.0881, 0.4844], ["O", 0.2597, 0.096, 0.7941], ["O", 0.5229, 0.7588, 0.9432], ["O", 0.3837, 0.0628, 0.6617], ["O", 0.2982, 0.5663, 0.739], ["O", 0.8981, 0.4079, 0.7446], ["Al", 0.4548, 0.6125, 0.7643], ["O", 0.9025, 0.4574, 0.877], ["O", 0.8453, 0.8478, 0.4325], ["Si", 0.6181, 0.8721, 0.6383], ["Al", 0.9546, 0.2281, 0.5618], ["O", 0.6487, 0.8977, 0.8927], ["O", 0.6136, 0.1442, 0.5426], ["O", 0.2811, 0.8222, 0.6391], ["Si", 0.149, 0.8673, 0.9279], ["Si", 0.1759, 0.1442, 0.573], ["O", 0.1701, 0.0063, 0.7064], ["O", 0.5542, 0.5111, 0.6554], ["Al", 0.2032, 0.6903, 0.7609], ["O", 0.0721, 0.1272, 0.5358], ["O", 0.3501, 0.345, 0.4393], ["Si", 0.0495, 0.7291, 0.561], ["O", 0.8284, 0.0366, 0.8647], ["Al", 0.5883, 0.5877, 0.606], ["O", 0.6478, 0.6581, 0.4341], ["Al", 0.7934, 0.5772, 0.8586], ["Si", 0.3994, 0.0415, 0.7861], ["Si", 0.2492, 0.8493, 0.5055], ["O", 0.7485, 0.8991, 0.6186], ["O", 0.4483, 0.7252, 0.7056], ["O", 0.941, 0.6412, 0.5391], ["O", 0.6957, 0.24, 0.4642], ["O", 0.9935, 0.0176, 0.4622], ["Si", 0.8235, 0.7214, 0.7315], ["O", 0.6882, 0.6572, 0.8877], ["Si", 0.613, 0.2852, 0.903], ["Al", 0.601, 0.4309, 0.8152], ["O", 0.4514, 0.2867, 0.6232], ["Al", 0.4915, 0.7796, 0.563], ["O", 0.1487, 0.238, 0.4678], ["O", 0.8027, 0.3006, 0.5758], ["O", 0.732, 0.5285, 0.811], ["O", 0.6354, 0.6049, 0.9883], ["Al", 0.2864, 0.5942, 0.6021], ["O", 0.8479, 0.5328, 0.9526], ["O", 0.3648, 0.5609, 0.9134], ["O", 0.6191, 0.7193, 0.6425], ["O", 0.3217, 0.3559, 0.8798], ["O", 0.9593, 0.2503, 0.686], ["O", 0.5342, 0.7621, 0.7804], ["O", 0.8367, 0.7663, 0.7806], ["O", 0.8672, 0.0836, 0.5783], ["O", 0.1078, 0.5639, 0.9152], ["Al", 0.7617, 0.4924, 0.7549], ["O", 0.7628, 0.552, 0.5953], ["O", 0.1223, 0.8229, 0.5327], ["O", 0.0081, 0.53, 0.464], ["O", 0.9812, 0.3026, 0.9545], ["Al", 0.8039, 0.695, 0.5695], ["O", 0.5018, 0.8995, 0.6036], ["O", 0.5943, 0.3602, 0.8612], ["Al", 0.2076, 0.3874, 0.5345], ["Si", 0.7166, 0.0294, 0.8976], ["O", 0.9351, 0.8026, 0.5865], ["O", 0.2896, 0.4078, 0.9657], ["Si", 0.2654, 0.4721, 0.6977], ["O", 0.123, 0.1281, 0.9857], ["O", 0.7407, 0.4091, 0.0124], ["Al", 0.9451, 0.4945, 0.511], ["Si", 0.7335, 0.4321, 0.5637], ["O", 0.1425, 0.6447, 0.5858], ["O", 0.5839, 0.4354, 0.5729], ["Si", 0.2217, 0.223, 0.7703], ["Al", 0.9696, 0.9718, 0.8625], ["O", 0.5341, 0.2583, 0.6963], ["Si", 0.2657, 0.1099, 0.6916], ["O", 0.7179, 0.9164, 0.0051]]}, "definitions": "The barrier for holes is the channel's valence edge less the insulator's, and that for electrons is the insulator's conduction edge less the channel's. By our own rule, the glass's valence edge passes over one filled level for every 20 anions, which in oxides usually puts it 0.2 to 0.7 eV under the highest, and with nitrogen can put it further. Its conduction edge passes over up to as many empty levels that are spread over fewer than ten atoms.", "run_times": ["r²SCAN and HSE06 on the channel's crystal in our DFT code (8 atoms): 26 s on 16 vCPUs (Intel Xeon).", "melt, quench and vibrations of the glass with PET-MAD, 6 runs (116 atoms): 2,317 to 2,415 s each on 4 vCPUs (AMD EPYC).", "r²SCAN relaxation of the glass in our DFT code, 6 runs (116 atoms): 118 to 211 s each on 16 vCPUs (AMD EPYC, Intel Xeon).", "levels of the glass in our DFT code, once with HSE06 and twice with dielectric-dependent PBE0, 6 runs (116 atoms): 167 to 314 s each on 16 vCPUs (AMD EPYC, Intel Xeon).", "melt and quench of the insulator on the channel with PET-MAD, 4 runs (239 atoms): 591 to 887 s each on 16 vCPUs (Intel Xeon).", "r²SCAN dynamics of the stack in our DFT code, 156 runs (239 atoms): 375 to 2,067 s each on 16 vCPUs (AMD EPYC, Intel Xeon).", "r²SCAN relaxation of the stack in our DFT code, 8 runs (239 atoms): 81 to 166 s each on 16 vCPUs (AMD EPYC)."]}